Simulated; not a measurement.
{"formula": "Cd2(AsO4)F", "space_group": "C2/c", "property": "band gap", "method": {"name": "HSE06, without phonons or spin–orbit coupling, but for the values that name the coupling", "program": "dft", "known_error": "In our tests on 31 oxides and halides of Zn, Cd, Ga, In, Ge, Sn or Sb, HSE06's gap was nearly always narrower than the measured one, by 0.55 eV on average."}, "notes": ["Coordinates of k are in the reciprocal axes of the conventional cell."], "values": {"band_gap_eV": 3.69, "gap_type": "indirect", "valence_top_at": "zone-boundary point k = (0.5, 0.5, 0)", "conduction_bottom_at": "Γ", "least_direct_gap_eV": 3.89, "least_direct_gap_at": "Γ", "band_gap_with_spin_orbit_eV": 3.69}, "structure": {"cell": {"a": 14.292, "b": 6.872, "c": 10.762, "beta": 120.62}, "sites": [["Cd", "8f", 0.0513, 0.2413, 0.4893], ["Cd", "8f", 0.153, 0.395, 0.8478], ["As", "8f", 0.1771, 0.0929, 0.3073], ["O", "8f", 0.0824, 0.0332, 0.1365], ["O", "8f", 0.1305, 0.2872, 0.3565], ["O", "8f", 0.1937, 0.0879, 0.9228], ["O", "8f", 0.2049, 0.3508, 0.6846], ["F", "8f", 0.0114, 0.4156, 0.8894]], "relaxed_in": "r²SCAN", "starting_structure": "a measured one from the Crystallography Open Database"}, "ground_state": {"method": "r²SCAN", "program": "dft", "energy_above_hull_meV_per_atom": 0, "band_gap_eV": 2.52, "magnetic_order": "none"}, "notes_on_the_results": {"notes": ["Spin–orbit coupling doesn't change the gap in r²SCAN on this structure, and so is taken not to change HSE06's."]}, "run_times": {"this_property": ["HSE06 single point with band energies (32 atoms, 30 k-points, bands at 4 k-points): 71 s on 16 vCPUs (AMD EPYC).", "r²SCAN+SOC single point with band energies (32 atoms, 30 k-points, with a search for the band edges over many further k-points): 48 s on 16 vCPUs (AMD EPYC).", "Together these used 32 vCPU-minutes.", "Of these, the runs added for a study of the band edges with spin–orbit coupling (methods run: r²SCAN+SOC) used 13 vCPU-minutes.", "A calculation may also rest on runs that weren't added for it."]}}